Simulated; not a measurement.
{"formula": "Cs3NaPu2Br9", "space_group": "P-3m1", "property": "orbital make-up of the electronic states", "method": {"name": "r²SCAN+U (U = 1 eV on Pu), with Löwdin's projections of the states", "program": "dft", "known_error": "We haven't tested it with a U on an f shell, and without a U another choice of orbitals often changes a share by 10 to 60% of itself, and typically moves a centre by 0.1 eV, or by 0.3 for an early metal's d and 0.7 for a metal's p."}, "notes": ["The DFT code projects the states on free atoms' orbitals, made orthogonal by Löwdin's method, and our own script averages over energy, so counts and shares are approximate.", "A shell's centre is the mean energy of the middle 80% of its filled states, over all its element's atoms, and its marks are the means around their 10% and 90% points. Its count includes its share of the bonds, so a formally empty shell has one too.", "Energies are from the Fermi level, and states are counted down to −12 eV, or −17 for Cs 5p, Pu 6d and Br 4p. A shell may have gaps between its marks, so its centre is a mean and needn't be a level. Weight in a distant band can pull a mark far out, and the centre too.", "The U lowers the filled states of the shell that it acts on and raises the empty ones, so these figures depend on its size.", "In reality the 5f states of Pu are much changed by spin–orbit coupling and by correlation, which are left out, so their figures are only a rough guide.", "Densities of states are of both spins, and are converged to about 5%, except beside narrow peaks and in dips. Those at the Fermi level are averaged over about 0.1 eV, so beside a steep edge they take in its tail.", "The empty d shell of Cs isn't projected on, though those of Ca, Sr and Ba are. So the other atoms' figures take in part of that weight, and can read up to about a fifth higher than they would beside one of those three.", "The rest of the states lies in shells that aren't named, such as most elements' outer s, or in no orbital, as between the atoms. Most metals' empty p shells aren't projected on, so their neighbours' counts and shares take in part of that weight.", "The d shell of Pu is wide enough to take in part of the neighbours' states, so its weight in the filled states and at the Fermi level can be too high.", "These states are calculated without spin–orbit coupling, which would split Br 4p and Cs 5p.", "The remaining notes are on the crystal's structure and ground state.", "In our tests, r²SCAN+U put plutonium's dihalides, Pu₂Cl₅ and Pu₂Br₅ 40 to 110 meV per atom below mixtures of the metal and the trihalide. That is doubtful, since a study of the phase diagram of Pu and PuCl₃ found no lower chloride (Los Alamos report LADC-5728).", "The ground state's moments on plutonium are the spins alone, without the orbital moments that spin–orbit coupling brings. The real moments on plutonium, and their order, may be quite different, and in many such metals they vanish.", "r²SCAN+U can choose the wrong magnetic order, or give one to a crystal that really has none."], "caution": "The crystal's structure or ground state is in some doubt; see the notes after the results.", "structure": {"cell": {"a": 8.216, "c": 10.096}, "sites": [["Cs", "1a", 0, 0, 0], ["Cs", "2d", "1/3", "2/3", 0.3496], ["Na", "1b", 0, 0, 0.5], ["Pu", "2d", "1/3", "2/3", 0.8233], ["Br", "3e", 0.5, 0, 0], ["Br", "6i", 0.1643, 0.8357, 0.6675]], "relaxed_in": "r²SCAN+U (U = 1 eV on Pu)", "starting_structure": "a calculated one from the Alexandria database"}, "values": {"filled_shells": {"Cs 5p": {"electrons_per_atom": 6.0, "centre_eV": -10.2, "lower_mark_eV": -10.3, "upper_mark_eV": -10.1}, "Pu 6d": {"electrons_per_atom": 1.7, "centre_eV": null, "lower_mark_eV": null, "upper_mark_eV": -4.2}, "Pu 5f": {"electrons_per_atom": 5.6, "centre_eV": -1.41, "lower_mark_eV": -2.6, "upper_mark_eV": -0.7}, "Br 4p": {"electrons_per_atom": 5.5, "centre_eV": -4.44, "lower_mark_eV": -5.4, "upper_mark_eV": -3.7}}, "states_at_the_fermi_level_per_eV_per_atom": 0.44, "mean_states_per_eV_per_atom_in_ranges_from_the_fermi_level": {"−1.5 to 0 eV": 0.27, "−0.3 to 0 eV": 0.22, "0 to 0.3 eV": 0.23, "0 to 1.5 eV": 0.15}, "shares_at_the_fermi_level_percent": {"Pu 5f": 94, "Br 4p": 4, "Pu 6d": 1, "the rest": 2}, "states_at_the_fermi_level_per_eV_per_atom_of_its_element": {"Pu 6d": 0.02, "Pu 5f": 3.12, "Br 4p": 0.028}}, "ground_state": {"method": "r²SCAN+U", "program": "dft", "energy_above_hull_meV_per_atom": 0, "magnetic_order": "ferromagnetic", "kind_of_order_is_decided_in_this_method": false}, "notes_on_the_results": {"notes": ["Part of Pu 6d lies far down, among the s bands, which pull its lower mark down to −16.7 eV, and can pull its centre too, which comes out at −7.07 eV, so neither is given as a value.", "Within 1.5 eV of the Fermi level the density of states, per eV and atom and averaged over about 0.1 eV, is highest (1.39) at −1.10 eV. It stays above half of that from −1.18 to −1.02 eV. Unaveraged, it is under 0.002, as in a gap or a very light band, from about −1.02 to −0.18 eV.", "The remaining notes are on the crystal's structure and ground state.", "The lowest calculated mixture of competing phases rests on the fitted energy of Pu, with which that metal's compounds can be off by 1 eV for each of its atoms. Alloys and other metal-rich compounds of Pu are left out in r²SCAN+U, and one of them might lower the mixture.", "The magnetic order is undecided, since the lowest states are too close to rank with confidence.", "An order of the f orbitals strains the crystal by up to 0.4% and shifts atoms by up to 0.03 Å, which is averaged out in the structure that is given.", "The electrons with a U may settle in several states, and this is the lowest that a search found in this cell.", "The ground state's Fermi level lies about 0.1 eV above a gap of about 0.9 eV, with 1 electron between them for every 15 atoms, and about 0.1 eV below a gap of about 0.6 eV, with 1 hole between them for every 15 atoms.", "The crystal comes out as a metal with its U, which suits insulators: a U favours moments, and an order of charges or orbitals that would open a gap can be missed."]}, "run_times": {"this_property": ["r²SCAN+U single point with density of states (15 atoms, 100 k-points, 567-point k-mesh for the density of states, spin-polarised): 2.7 min on 16 vCPUs (AMD EPYC)."]}}